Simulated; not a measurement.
{"formula": "Ti2Pt2InBi", "space_group": "I-42d", "property": "lattice thermal conductivity", "of": {"temperature_K": 600}, "method": {"name": "the phonons' Boltzmann equation with three-phonon, four-phonon and isotope scattering, and wave-like tunnelling between branches, on forces from r²SCAN", "program": "The DFT code, phono3py 4.13 and FourPhonon 1.3, with our own scripts for the force constants", "known_error": "In our test of r²SCAN near 300 K on 44 crystals that are bonded in three dimensions, it lay typically 13% above single crystals' measured values and 50% above polycrystals', and one in ten was off by a factor of 2."}, "notes": ["The crystal is taken as perfectly ordered, and any mixing of its elements on one kind of site, as in a solid solution, would usually lower the conductivity, and greatly if their masses differ widely.", "The conductivity is a mean over directions, for the perfect lattice as it is at 0 K, whether or not that survives to this temperature.", "The force constants were fitted to the forces in 118 randomly displaced supercells, with Born charges found by perturbation theory with r²SCAN.", "The strongest bonds set the cubic forces' share, which says little of a loosely held atom.", "The carriers' medians are weighted by the heat that each mode carries, and that of the free path needn't be the product of the other two. These medians follow whichever modes still carry the heat, so more scattering can raise them.", "Branches are counted from the lowest at each wavevector.", "The phonons' mesh has 810 wavevectors, and a listed mode's share of the heat is that of all its equivalent wavevectors together. The modes nearest Γ also stand for the longer waves that the mesh misses, so their shares, and those of the lowest frequencies, depend on the mesh.", "Tunnelling between branches is in the conductivity, and is left out of the shares of the heat and of the medians.", "Wavevectors q are in the reciprocal axes of the conventional cell.", "The vibrations are calculated without spin–orbit coupling, which can shift them with such heavy atoms.", "The remaining notes are on the crystal's structure and ground state.", "In an intermetallic compound, boride, carbide or silicide of a transition metal, the gap in r²SCAN can be too wide as well as too narrow."], "structure": {"cell": {"a": 6.258, "c": 12.563}, "sites": [["Ti", "8c", 0, 0, 0.2436], ["Pt", "8d", 0.2442, 0.25, 0.125], ["In", "4a", 0, 0, 0], ["Bi", "4b", 0, 0, 0.5]], "relaxed_in": "r²SCAN", "starting_structure": "a calculated one from the Open Quantum Materials Database"}, "values": {"conductivity_W_per_m_K": 4.0, "conductivity_by_axis_W_per_m_K": {"a": 4.1, "b": 4.1, "c": 3.8}, "isotopically_pure_conductivity_W_per_m_K": 4.0, "conductivity_in_100_nm_grains_W_per_m_K": 2.4, "conductivity_by_axis_within_one_100_nm_grain_W_per_m_K": {"a": 2.4, "b": 2.4, "c": 2.2}, "frequency_below_which_heat_is_carried_in_100_nm_grains_cm-1": {"50%": 51, "90%": 104}, "percent_of_heat_by_the_lowest_three_branches_in_100_nm_grains": 69, "lattice_thermal_diffusivity_mm2_per_s": 2.0, "isochoric_heat_capacity_MJ_per_m3_K": 1.99, "heat_carriers": {"median_free_path_nm": 60, "median_speed_km_per_s": 2.0, "median_lifetime_ps": 20, "percent_of_heat_capacity_that_carries_half_the_heat": 0.61}, "frequency_below_which_heat_is_carried_cm-1": {"50%": 38, "90%": 90}, "percent_of_heat_by_frequency_cm-1": {"0 to 20": 14, "20 to 40": 38, "40 to 60": 27, "60 to 80": 7, "80 to 100": 7, "100 to 120": 3, "over 120": 4}, "percent_of_heat_by_branch": {"1": 25, "2": 24, "3": 31, "4": 2, "5": 1, "6": 1, "7 to 36": 16}, "modes_that_carry_the_most_heat": [{"branch": 3, "at": "q = (1/9, 0, 0)", "equivalent_wavevectors": 4, "frequency_cm-1": 25, "speed_km_per_s": 4.1, "lifetime_ps": 100, "percent_of_heat": 7.3}, {"branch": 3, "at": "q = (1/9, 0, 1/5)", "equivalent_wavevectors": 8, "frequency_cm-1": 34, "speed_km_per_s": 4.1, "lifetime_ps": 41, "percent_of_heat": 4.6}, {"branch": 3, "at": "q = (0, 0, 1/5)", "equivalent_wavevectors": 2, "frequency_cm-1": 22, "speed_km_per_s": 4.1, "lifetime_ps": 110, "percent_of_heat": 3.4}, {"branch": 2, "at": "q = (1/9, 0, 1/5)", "equivalent_wavevectors": 8, "frequency_cm-1": 18, "speed_km_per_s": 2.2, "lifetime_ps": 76, "percent_of_heat": 2.4}, {"branch": 3, "at": "q = (1/9, 1/9, 0)", "equivalent_wavevectors": 4, "frequency_cm-1": 36, "speed_km_per_s": 4.1, "lifetime_ps": 39, "percent_of_heat": 2.3}, {"branch": 2, "at": "q = (1/9, 0, 0)", "equivalent_wavevectors": 4, "frequency_cm-1": 13, "speed_km_per_s": 2.2, "lifetime_ps": 110, "percent_of_heat": 2.2}, {"branch": 3, "at": "q = (1/9, 1/9, 1/5)", "equivalent_wavevectors": 8, "frequency_cm-1": 42, "speed_km_per_s": 4.0, "lifetime_ps": 22, "percent_of_heat": 2.1}, {"branch": 1, "at": "q = (1/9, 0, 1/5)", "equivalent_wavevectors": 8, "frequency_cm-1": 16, "speed_km_per_s": 2.0, "lifetime_ps": 78, "percent_of_heat": 2.0}], "heat_capacity_weighted_anharmonic_linewidth_percent_of_frequency": 1.5, "cubic_forces_at_classical_thermal_displacements_percent_of_harmonic": 22, "four_phonon_percent_of_heat_carrying_phonons_scattering": 10, "tunnelling_percent_of_conductivity": 4}, "ground_state": {"method": "r²SCAN", "program": "dft", "energy_above_hull_meV_per_atom": 0, "magnetic_order": "none"}, "notes_on_the_results": {"notes": ["The conductivity would be 12% higher without four-phonon scattering, and 1% lower in the relaxation-time approximation.", "Our own correction for the longest sound waves, which phono3py's mesh samples poorly, gives 14% of the conductivity.", "The grains' walls are taken to scatter every phonon. The conductivity in grains includes 0.16 W/(m K) of tunnelling, which was calculated again with the walls' scattering added to the modes' widths. The values by axis within one grain include tunnelling.", "Tunnelling isn't calculated again for the mean values without four-phonon scattering and with one isotope of each element, but is held at 0.16 W/(m K).", "By the fitted force constants, the lowest optical mode at Γ is 68 cm⁻¹, moving the atoms mostly perpendicular to c, with 49% of its kinetic energy on Pt and 42% on Bi; and the lowest mode of the waves that double the cell, at the zone-boundary point q = (0, 0, 1), is 49 cm⁻¹, moving the atoms mostly perpendicular to c, with 50% of its kinetic energy on Pt, 30% on Bi and 14% on In. A mode can be low because its atoms are heavy, so these shares needn't show which atom is held most loosely.", "A separate calculation of its harmonic spectrum, by frozen waves, found no imaginary mode at its own wavevectors."]}, "run_times": {"this_property": ["Drawing of randomly displaced supercells: 1 s on 4 vCPUs (Intel Xeon).", "r²SCAN single point, 112 runs: from 11 s (36 atoms, 12 k-points) to 78 s (60 atoms, 16 k-points) on 16 vCPUs, summing to 59 min.", "r²SCAN single point, 10 runs (36 atoms, 9 k-points): 37 to 63 s each on 4 vCPUs (Intel Xeon), summing to 8.2 min.", "r²SCAN DFPT permittivity and Born charges with their ground state (12 atoms, 5×5×5 k-mesh, further k-points of its own for the field's response): 22 s on 16 vCPUs (AMD EPYC).", "phono3py and FourPhonon, phonon Boltzmann transport with three-phonon scattering and randomly sampled four-phonon processes, after a fit of force constants to given forces (12 atoms, 810 three-phonon q-points): 3.1 min on 16 vCPUs (AMD EPYC).", "Together these used 17 vCPU-hours."]}}